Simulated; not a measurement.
{"formula": "NbO2", "space_group": "P2_1/c", "property": "phonon spectrum", "method": {"name": "harmonic phonons by finite displacements in r²SCAN", "program": "The DFT code for the forces and phonopy 4.13 for the interpolation, with our own scripts for the force constants and sums", "known_error": "In our tests on crystals that r²SCAN makes magnetic metals, the highest optical frequency at Γ, without any longitudinal shift, was typically 4% from the measured one and at worst 19% (12 crystals), but it gave a stable ferromagnet (hcp Co) a large imaginary mode in two programs."}, "notes": ["The force constants are from frozen waves at 8 distinct wavevectors, on a superlattice that is at least 9 Å across.", "The electrons are smeared by 0.15 eV, which weakens any anomaly that comes from the Fermi surface.", "On a superlattice under 10 Å across the displacements may be off by 5% or more, since it has few of the long waves on which they rest.", "The sums over the modes are given whether or not the crystal survives to each temperature, and leave out anharmonicity, thermal expansion, the electrons' part and the spins' part.", "The k-points can move a metal's low modes far: in our tests a denser mesh raised one by half in one metal, and made a large imaginary one real in another.", "The spectrum is that of this magnetic state, and weak moments that the real metal lacks could hide an instability.", "An instability that the Fermi surface causes between the calculated wavevectors could be missed, as could a weak one to a uniform strain.", "The Debye temperature is that of a Debye spectrum with the same mean frequency, and can lie far from the usual one, which rests on the sound waves.", "The dispersion's lines are in the reciprocal axes of the conventional cell, and run from Γ up to the wave that doubles the primitive cell. A point with * is interpolated, which is least sure for the lowest branches, and can make a real mode imaginary. On a superlattice under 10 Å across, a low mode with * can be off by half or more, as one was in our test of HfVGe.", "Wavevectors q are in the reciprocal axes of the conventional cell.", "The remaining notes are on the crystal's structure and ground state.", "Without a U, r²SCAN can turn an insulating oxide or halide with moments into a metal.", "r²SCAN can give a metal moments that are too large, or that the real one lacks, and can choose the wrong order."], "caution": "Some of these results are doubtful; see the notes after them.", "values": {"has_imaginary_modes": false, "highest_frequency_cm-1": 667, "optical_frequencies_at_gamma_cm-1": [148, 165, 186, 191, 209, 224, 229, 267, 271, 272, 273, 308, 336, 342, 362, 408, 413, 418, 420, 438, 463, 476, 511, 517, 517, 527, 534, 543, 545, 569, 581, 594, 623], "frequencies_at_zone_boundary_cm-1": {"q = (0, 1/2, 0)": [111, 111, 131, 131, 185, 185, 197, 197, 238, 238, 270, 270, 288, 288, 297, 297, 383, 383, 396, 396, 407, 407, 443, 443, 497, 497, 512, 512, 530, 530, 544, 544, 568, 568, 603, 603], "q = (1/2, 0, 0)": [114, 126, 128, 138, 158, 178, 188, 198, 243, 254, 264, 272, 280, 283, 319, 323, 357, 370, 396, 414, 427, 432, 452, 457, 469, 503, 506, 515, 518, 545, 560, 568, 598, 614, 625, 667], "q = (0, 0, 1/2)": [116, 116, 128, 128, 194, 194, 211, 211, 232, 232, 258, 258, 276, 276, 322, 322, 375, 375, 395, 395, 412, 412, 429, 429, 497, 497, 515, 515, 534, 534, 554, 554, 559, 559, 623, 623], "q = (0, 1/2, 1/2)": [123, 123, 151, 151, 172, 172, 204, 204, 248, 248, 277, 277, 280, 280, 316, 316, 388, 388, 410, 410, 430, 430, 436, 436, 495, 495, 503, 503, 520, 520, 545, 545, 560, 560, 603, 603], "q = (1/2, 0, 1/2)": [136, 136, 162, 162, 182, 182, 196, 196, 249, 249, 257, 257, 263, 263, 328, 328, 395, 395, 406, 406, 424, 424, 452, 452, 478, 478, 487, 487, 536, 536, 561, 561, 589, 589, 655, 655], "q = (1/2, 1/2, 1/2)": [137, 137, 152, 152, 171, 171, 187, 187, 263, 263, 267, 267, 295, 295, 296, 296, 410, 410, 421, 421, 445, 445, 447, 447, 506, 506, 510, 510, 531, 531, 541, 541, 567, 567, 635, 635], "q = (1/2, 1/2, 0)": [141, 141, 162, 162, 178, 178, 203, 203, 237, 237, 248, 248, 290, 290, 314, 314, 380, 380, 401, 401, 441, 441, 464, 464, 489, 489, 514, 514, 526, 526, 551, 551, 585, 585, 636, 636]}, "dispersion_cm-1": {"(ζ, 0, 0)": {"ζ = 0": [0, 0, 0, 148, 165, 186, 191, 209, 224, 229, 267, 271, 272, 273, 308, 336, 342, 362, 408, 413, 418, 420, 438, 463, 476, 511, 517, 517, 527, 534, 543, 545, 569, 581, 594, 623], "ζ = 1/4*": [66, 68, 127, 150, 157, 178, 187, 188, 227, 251, 259, 274, 276, 290, 313, 334, 350, 366, 400, 416, 419, 427, 444, 457, 476, 506, 508, 519, 527, 534, 550, 567, 573, 591, 628, 635], "ζ = 1/2": [114, 126, 128, 138, 158, 178, 188, 198, 243, 254, 264, 272, 280, 283, 319, 323, 357, 370, 396, 414, 427, 432, 452, 457, 469, 503, 506, 515, 518, 545, 560, 568, 598, 614, 625, 667]}, "(0, ζ, 0)": {"ζ = 0": [0, 0, 0, 148, 165, 186, 191, 209, 224, 229, 267, 271, 272, 273, 308, 336, 342, 362, 408, 413, 418, 420, 438, 463, 476, 511, 517, 517, 527, 534, 543, 545, 569, 581, 594, 623], "ζ = 1/4*": [57, 74, 119, 150, 158, 178, 194, 203, 226, 252, 261, 265, 277, 281, 309, 319, 364, 372, 397, 407, 410, 419, 436, 456, 488, 504, 508, 519, 524, 535, 537, 544, 575, 582, 596, 610], "ζ = 1/2": [111, 111, 131, 131, 185, 185, 197, 197, 238, 238, 270, 270, 288, 288, 297, 297, 383, 383, 396, 396, 407, 407, 443, 443, 497, 497, 512, 512, 530, 530, 544, 544, 568, 568, 603, 603]}, "(0, 0, ζ)": {"ζ = 0": [0, 0, 0, 148, 165, 186, 191, 209, 224, 229, 267, 271, 272, 273, 308, 336, 342, 362, 408, 413, 418, 420, 438, 463, 476, 511, 517, 517, 527, 534, 543, 545, 569, 581, 594, 623], "ζ = 1/4*": [63, 65, 116, 158, 160, 184, 193, 217, 223, 237, 255, 260, 275, 300, 310, 327, 351, 378, 391, 409, 415, 424, 425, 454, 488, 505, 514, 521, 521, 527, 540, 554, 570, 573, 609, 625], "ζ = 1/2": [116, 116, 128, 128, 194, 194, 211, 211, 232, 232, 258, 258, 276, 276, 322, 322, 375, 375, 395, 395, 412, 412, 429, 429, 497, 497, 515, 515, 534, 534, 554, 554, 559, 559, 623, 623]}}, "density_of_states": {"bin_width_cm-1": 40, "percent_of_modes": [0, 1, 2, 7, 9, 6, 10, 8, 2, 6, 11, 5, 10, 11, 6, 5, 1]}, "mean_frequency_cm-1": 371, "mean_frequency_by_element_cm-1": {"Nb": 232, "O": 441}, "debye_temperature_of_the_mean_frequency_K": 712, "widest_gap_cm-1": 0, "zero_point_energy_meV_per_atom": 69.0, "vibrational_free_energy_meV_per_atom": {"50 K": 69, "100 K": 68, "200 K": 61, "298 K": 48, "600 K": -30, "1000 K": -188}, "vibrational_entropy_J_per_K_mol_atoms": {"50 K": 0.5, "100 K": 3.0, "200 K": 10.0, "298 K": 16.7, "600 K": 31.6, "1000 K": 43.7}, "isochoric_heat_capacity_J_per_K_mol_atoms": {"50 K": 1.6, "100 K": 6.1, "200 K": 14.4, "298 K": 18.9, "600 K": 23.1, "1000 K": 24.3}, "isochoric_specific_heat_at_298_K_J_per_g_K": 0.453, "mean_on_site_force_constant_N_per_m": {"Nb": 355, "O": 198}, "rms_displacement_along_one_axis_at_298_K_Å": {"Nb": 0.054, "O": 0.071}, "rms_displacement_along_one_axis_at_0_K_Å": {"Nb": 0.031, "O": 0.053}, "rms_displacement_by_axis_at_298_K_Å": {"Nb": {"a": 0.056, "b": 0.054, "c": 0.052}, "O": {"a": 0.071, "b": 0.073, "c": 0.07}}}, "measured": ["Measured on NbO2 (tetragonal, I41/a): Debye temperature 597.1 K (298 K, from elastic constants, Hill average from single-crystal constants, ultrasonic pulse).", "Measured on NbO2 (low-temperature phase (distorted rutile), I41/a): Debye temperature 596 K (from elastic constants).", "Measured on NbO2 (I41/a): Debye temperature 591 K (single crystal, 295 K, from elastic constants, ultrasonic pulse transit times).", "Measured on NbO2 (I41/a): heat capacity 57.5 J/(mol K) (298 K).", "Measured on NbO2 (I41/a): heat capacity 57.51 J/(mol K) (298.15 K, evaluated compilation).", "Measured on NbO2 (I41/a): heat capacity 57.45 J/(mol K) (single crystal, 298 K).", "Measured on NbO2 (I41/a): standard entropy 54 J/(mol K) (298 K).", "Measured on NbO2 (I41/a): standard entropy 54.5 J/(mol K) (298 K).", "Measured on NbO2 (I): standard entropy 54.506 J/(mol K) (single crystal, 298.15 K)."], "structure": {"cell": {"a": 5.025, "b": 4.988, "c": 5.328, "beta": 102.84}, "sites": [["Nb", "4e", 0.2156, 0.0543, 0.2933], ["O", "4e", 0.0677, 0.7477, 0.0201], ["O", "4e", 0.4397, 0.1816, 0.6401]], "relaxed_in": "r²SCAN", "starting_structure": "a calculated one from the Alexandria database"}, "ground_state": {"method": "r²SCAN", "program": "dft", "energy_above_hull_meV_per_atom": 53, "magnetic_order": "antiferromagnetic"}, "notes_on_the_results": {"notes": ["The zone's boundary is listed only where a wave doubles the cell. The softest mode there has 81% of its kinetic energy on Nb and 19% on O. Nb moves furthest.", "The spectrum has no gap wider than 6 cm⁻¹.", "It's calculated as a metal, without LO–TO splitting, so if the real crystal has a gap, the top of each band of modes may be too low.", "The forces are those of its calculated antiferromagnetic order at 0 K.", "The remaining notes are on the crystal's structure and ground state.", "The crystal lies 53 meV per atom above another structure of this formula, one from the Materials Project in space group I4_1/a."]}, "run_times": {"this_property": ["r²SCAN single point, 82 runs (spin-polarised): from 36 s (12 atoms, 576 k-points) to 2.0 min (24 atoms, 288 k-points) on 16 vCPUs (AMD EPYC), summing to 2.0 h.", "phonopy, phonon spectrum and thermal properties from given force constants (12 atoms): 2 s on 4 vCPUs (AMD EPYC).", "phonopy, phonon density of states from given force constants (12 atoms): 2 s on 4 vCPUs (AMD EPYC).", "phonopy, phonon dispersion from given force constants (12 atoms): 1 s on 4 vCPUs (AMD EPYC).", "Together these used 32 vCPU-hours."]}}